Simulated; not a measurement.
{"formula": "TiAu3Al", "space_group": "Pm-3m", "property": "electric field gradients and quadrupole couplings", "method": {"name": "r²SCAN", "program": "dft", "known_error": "In our tests on 74 crystals, none a known magnet or with a U, 83 quadrupole couplings lay typically 10% from the measured ones, but small ones can be far off, and in four salts with nearly degenerate d orbitals Fe's Mössbauer splittings were mostly 1.6 to 3 times too large."}, "notes": ["Spin–orbit coupling is left out, which can move the gradients at and beside Au. In our tests it moved some heavy elements' by next to nothing, and Bi's in Bi₂Se₃ by over half.", "The gradients are those of the magnetic state, whose order, uneven filling of the orbitals or slight distortion can give a site a gradient or an asymmetry that the structure's symmetry forbids. An NQR line leaves out the hyperfine field of that order, which would split it."], "caution": "Some of these results are doubtful; see the notes after them.", "values": {"sites": null}, "structure": {"cell": {"a": 6.345}, "sites": [["Ti", "3c", 0, 0.5, 0.5], ["Au", "1b", 0.5, 0.5, 0.5], ["Au", "8g", 0.2331, 0.2331, 0.2331], ["Al", "3d", 0.5, 0, 0]], "relaxed_in": "r²SCAN", "starting_structure": "a calculated one from the Alexandria database"}, "ground_state": {"method": "r²SCAN", "program": "dft", "energy_above_hull_meV_per_atom": 83, "magnetic_order": "antiferromagnetic"}, "notes_on_the_results": {"notes": ["The gradients are for atoms at rest. Vzz is the tensor's principal value of largest size, in 10²¹ V/m², and η its asymmetry. C_Q is the size of eQVzz/h, for ¹⁹⁷Au, which has spin 3/2 and Q = +547 mb (Stone, IAEA, INDC(NDS)-0833, 2021). A site's number counts its element's sites in the structure's order. None is given as a value, since a gradient at Au didn't settle.", "The gradient at Au1 didn't settle, since its Vzz of about −0.45 changes by 0.21 on a coarser mesh of k-points.", "At Au2, Vzz = +8.55 along ⟨111⟩ (towards a neighbouring Au) and η = 0.07, so ¹⁹⁷Au has C_Q = 113 MHz and its NQR line at 56.6 MHz.", "By Löwdin's projections, Au2's d orbitals hold 9.63 electrons, and dxy + dx²−y² − (dxz + dyz)/2 − dz² is −0.09, with z along the axis of Vzz. These counts move charge from anions to cations, so they compare only between sites with like neighbours, and to about 0.03 electron. A positive imbalance makes Vzz more positive, but uneven p orbitals, which aren't counted, often outweigh it.", "Vzz at other sites: Ti +1.39 to +2.06, Al +0.37 to +0.44.", "The structure's symmetry would allow no gradient at Au1, but the magnetic order, or a distortion too slight to be shown, breaks that symmetry.", "At another element's site that isn't called unsure, a coarser mesh of k-points may change the gradient by up to a quarter, or by 0.04 × 10²¹ V/m² where it is small.", "The remaining notes are on the crystal's structure and ground state.", "DFT often gives a metal weak moments that the real one lacks, so this one's may not be real.", "In its magnetic order, a distortion strains the crystal by up to 0.9%, which is averaged out in the structure that is given."]}, "run_times": {"this_property": ["r²SCAN single point with electric field gradients, 2 runs (30 atoms, spin-polarised, 800 eV cutoff): 1.7 min (192 k-points) and 2.1 min (100 k-points) on 16 vCPUs (Intel Xeon).", "r²SCAN single point (30 atoms, 216 k-points, spin-polarised): 1.9 min on 16 vCPUs (Intel Xeon).", "Together these used 92 vCPU-minutes."]}}